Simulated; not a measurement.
{"formula": "MnRh5", "space_group": "Cmmm", "property": "relaxed structure and formation energy", "method": {"name": "r²SCAN", "program": "dft", "known_error": "On magnetic metals in our tests, it missed measured formation enthalpies by 0.08 eV per atom and volumes by 2% on average. Its competing phases and elements may have used any of our builds. Put on one zero, their energies agreed within 0.13 meV per atom in nine of ten, but about one magnetic run in fifty ended in another state."}, "notes": ["A learned potential took the relaxation's first steps, and DFT finished it. No distortion of lower symmetry was looked for, except any that an order of spins or orbitals brings, so the crystal may be unstable against one.", "The hull is built from a list of measured and predicted phases of these elements, in the same method. Most of those were relaxed by a learned potential and then loosely by DFT, which in a few left the potential's cell as it was.", "In our tests the cohesive energies of 22 transition metals missed by 0.4 eV per atom on average, and a compound carries its elements' errors in proportion.", "The states at the Fermi level are averaged over about 0.1 eV.", "A label such as Rh1 counts that element's sites, in the structure's order.", "The formation energy is relative to antiferromagnetic δ-Mn (lower in r²SCAN than its usual form) and fcc Rh.", "Our list of phases has no other structure of this formula, so none was compared.", "r²SCAN can give a metal moments that are too large, or that the real one lacks, and can choose the wrong order."], "structure": {"cell": {"a": 3.796, "b": 11.438, "c": 3.796}, "sites": [["Mn", "2a", 0, 0, 0], ["Rh", "2c", 0.5, 0, 0.5], ["Rh", "4i", 0, 0.3327, 0], ["Rh", "4j", 0, 0.167, 0.5]], "relaxed_in": "r²SCAN", "before_relaxation": {"source": "a calculated one from the Alexandria database", "space_group": "Cmmm", "cell": {"a": 3.82, "b": 11.464, "c": 3.823}, "sites": [["Mn", "2a", 0, 0, 0], ["Rh", "2c", 0.5, 0, 0.5], ["Rh", "4i", 0, 0.335, 0], ["Rh", "4j", 0, 0.1654, 0.5]]}}, "values": {"formation_energy_eV_per_atom": -0.143, "energy_above_hull_meV_per_atom": 18, "cohesive_energy_eV_per_atom": 5.22, "band_gap_eV": 0.0, "states_at_fermi_level_per_eV_per_atom": 1.02, "unenhanced_sommerfeld_coefficient_mJ_per_K2_per_mol_of_atoms": 2.4, "density_g_per_cm3": 11.47, "volume_Å3_per_atom": 13.73, "magnetic_order": "ferromagnetic", "kind_of_order_is_decided_in_this_method": true, "net_moment_μB_per_formula_unit": 1.97, "dimensions_of_bonding": 3, "is_polar": false, "nearest_neighbours_Å": {"Mn–Rh": 2.68, "Rh–Rh": 2.68}, "neighbours": {"Mn": "12 Rh (4 at 2.68, 4 at 2.69 and 4 at 2.70 Å) [cuboctahedron]", "Rh1": "4 Mn at 2.68 Å and 8 Rh (4 at 2.69 and 4 at 2.70 Å) [cuboctahedron]", "Rh2": "10 Rh (8 at 2.68 and 2 at 2.70 Å) and 2 Mn at 2.70 Å [cuboctahedron]", "Rh3": "10 Rh (6 at 2.68 and 4 at 2.69 Å) and 2 Mn at 2.69 Å [cuboctahedron]"}, "shortest_distances_of_other_pairs_Å": {"Mn–Mn": 3.8}, "lowest_mixture_of_other_formulas": [{"formula": "MnRh7", "space_group": "Fm-3m", "share_of_atoms": 0.889, "formation_energy_eV_per_atom": -0.129, "structure_is_by_analogy": true}, {"formula": "MnRh", "space_group": "Pm-3m", "share_of_atoms": 0.111, "formation_energy_eV_per_atom": -0.42, "structure_is_from": "the Materials Project"}], "energy_above_that_mixture_meV_per_atom": 18}, "notes_on_the_results": {"notes": ["The relaxed crystal is itself among the listed phases, one from Alexandria."]}, "run_times": {"relaxation_and_ground_state": ["The learned potential PET-OMat, first guess at the structure, which DFT may not use (6 atoms): 14 s on 4 vCPUs (AMD EPYC).", "r²SCAN single point, 2 runs (6 atoms, spin-polarised): 13 s (120 k-points) and 35 s (378 k-points, light settings) on 4 vCPUs (Intel Xeon).", "r²SCAN relaxation (6 atoms, 480 k-points, spin-polarised, 6 steps): 28 s on 4 vCPUs (Intel Xeon 6975P-C).", "r²SCAN relaxation (12 atoms, 240 k-points, spin-polarised, 4 steps): 23 s on 16 vCPUs (Intel Xeon).", "r²SCAN single point, 8 runs (spin-polarised): from 12 s (6 atoms, 378 k-points, light settings) to 24 s (12 atoms, 216 k-points, light settings) on 4 vCPUs (Intel Xeon), summing to 2.2 min.", "r²SCAN single point, 4 runs (spin-polarised): from 5 s (12 atoms, 200 k-points, light settings) to 30 s (12 atoms, 540 k-points) on 16 vCPUs, summing to 70 s.", "r²SCAN single point with band energies (6 atoms, 972 k-points, bands at 375 k-points, spin-polarised): 29 s on 4 vCPUs (Intel Xeon 6975P-C).", "Together these used 41 vCPU-minutes."]}}